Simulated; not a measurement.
{"film": "amorphous In–Ga oxide (In:Ga = 1:1)", "defect": "one H in an oxygen vacancy", "method": "Plane-wave PAW DFT in VASP 6.6.1, with the potentials In_d, Ga_d_GW, Zn, O and H, at 450 eV, in a periodic amorphous cell of about 72 metal atoms, made self-consistent at the one k-point (¼, ¼, ¼). Each run begins with a rough one in PBEsol, which in a charged cell gives a BRMIX warning, as it starts from neutral atoms. Every run is a single point at a structure that r²SCAN relaxed in our DFT code, in a cell that a learned potential had quenched. A defect's structure is a minimum from a search about one site. It needn't be the lowest there, nor its charge the stable one. The cell has one defect for about 100 O, and a uniform background cancels any charge. Its O are matched to the perfect film's by the least movement, which also names any vacant site, and a distance from the defect is from the nearest of that site and its H. r²SCAN and LAK are meta-GGAs, and HSE06 is a screened hybrid. A shift is a core electron's binding energy, as XPS sees it, less its element's mean in the perfect cell. An initial-state shift has no hole, and is that of the depth of r²SCAN's 1s level, for the metals too. A shift with the hole comes from the cost in total energy of taking an electron from one atom's O 1s, In 3d, Ga 2p or Zn 2p shell and out of the cell, while the valence electrons relax, without spin, and the atoms and the other core electrons are held. That cost less the 1s level's depth is set against its mean over eight O, or two atoms of that metal, drawn at random from the perfect cell, and the difference is added to the initial-state shift. A defect's cell is aligned with the perfect one on the levels of the half of the atoms that lie furthest from the defect. The atoms described are any hydroxyl's O, the nearest metal to any H on metal and, where electrons are trapped, the nearby metal or pair of metals whose spheres gain most s electrons in r²SCAN. Beside an H, those must also match the metals that hold the electrons in our DFT code. If that leaves no O or no metal, the most changed one is added, which is that within 4 Å whose 1s level the defect moves most, up or down. In, Ga and Zn count as bonded to O within 2.65, 2.35 and 2.5 Å, and to H within 2.45, 2.2 and 2.25, and H to O within 1.3.", "film's_making": "The film is modelled by 8 cubic, periodic and stoichiometric cells of 180 atoms, with no surface and no hydrogen of their own. A learned potential cooled each from a melt, at 10 K/ps from 1,900 to 700 K, at no pressure. r²SCAN relaxed the cells to zero pressure, though a cube keeps a shear stress of about 1 GPa, and aged them: it put a vacancy (neutral, and +2) or a proton at each O, or a hydride beside each metal atom, relaxed, undid that and relaxed again, and kept any form that was over 0.04 eV lower with no O–O or metal–metal bond. A wider search can still find lower ones. A sputtered or ALD film isn't made so, and its structure may differ.", "known_errors": "An initial-state shift can have the wrong sign beside a defect: in our first 450 or so defects, r²SCAN's hole added 0.4 to 1.0 eV at a hydroxyl, and took 0.3 to 1.0 eV from a metal with trapped electrons, 0.2 ± 0.1 from a hydride's metal and 0.1 ± 0.2 from an O beside a vacancy. Beside a charged defect that was alone, with no free carriers, the shifts would be roughly 0.2 eV higher for each positive charge and lower for each negative one, which can be 100% of them, and that isn't added. The few drawn atoms leave the zero of the shifts with a hole unsure by about 0.04 eV, or 8% of a shift of 0.5 eV. In five defects' cells, a cutoff of 600 eV or four k-points moved r²SCAN's shifts by at most 0.01 eV, or 2% of their mean size. Between gases, such shifts were within about 5% of those of PySCF with all electrons, though each metal had only two or three gases. No larger cell was tried, and no second code has repeated a film.", "lab_check": "Against hydroxyls' measured O 1s shifts in eight crystalline hydroxides and oxyhydroxides, r²SCAN's were 14% (0.16 eV) off on average, mostly too small, which passes our bar of 25%. LAK's and HSE06's were 12% off. In amorphous InGaZnO₄, ZnGa₂O₄ and ZnAl₂O₄, seven separations of O 1s from a metal's line, less the same in that metal's own oxide, were 92% (0.23 eV) off in r²SCAN, which misses that bar, though the sources themselves scatter by 0.1 to 0.3 eV. The shifts of metal–metal bonds in GaSe and InSe had the right sign and were 33% too small, but are too few for a test. No shift at a vacancy or a hydride was checked.", "series": "XPS shifts: single H atoms in oxygen vacancies in amorphous In–Ga oxide (In:Ga = 1:1)", "cell": {"name": "cell 8, site 135", "atoms_with_no_defect": "In36 Ga36 O108", "side_Å": 13.16, "film's_density_g/cm³": 6.02}, "charge": "+1", "hydrogen_is": "H on metal", "metals_about_the_vacant_site_in_the_perfect_film": "InGa2", "atoms_within_4_Å_of_the_defect_or_described_below,_by_their_numbers_in_this_cell,_xyz_in_Å": "the vacant site: 0.21 -0.43 0.53; H 179: 0.00 0.00 0.00; Ga 63: 1.33 -1.16 -0.36; O 145: 1.82 -0.50 1.31; In 11: -1.64 -0.72 -0.39; Ga 50: 0.52 -0.33 2.65; O 167: -0.16 -1.81 -1.61; O 81: -1.00 -1.45 2.65; O 143: -2.57 0.74 0.74; O 166: -1.03 0.93 -2.59; O 118: -0.22 1.36 2.87; O 124: 2.72 -0.38 -1.30; O 85: 1.11 -3.15 2.21; O 127: 1.99 -2.95 -0.71; O 120: -2.29 -2.61 0.28; O 99: 0.55 3.30 0.84; In 15: 3.44 0.91 1.03; In 8: 0.02 -0.85 -3.58; Ga 60: -0.64 -3.33 2.66; O 100: -3.16 -0.60 -1.84; Ga 64: -0.59 2.70 -2.53; O 157: 1.72 -0.62 4.01; O 115: 3.06 2.24 -0.46; In 32: 2.64 1.42 -2.39; In 13: -2.30 1.55 2.66; Ga 59: 0.90 2.80 2.60", "atoms": [{"line": "O 1s of atom 167", "is": "the most changed O within 4 Å", "neighbours_(and_how_many_O_each_metal_has)": "Ga at 1.92 Å (5 O), Ga at 2.05 Å (4 O), In at 2.19 Å (6 O), In at 2.21 Å (4 O)", "from_the_defect_Å": 2.43, "in_the_perfect_film": "Ga at 1.86 Å (5 O), In at 2.13 Å (6 O), In at 2.16 Å (5 O)", "moved_from_there_Å": 0.43, "initial-state_shift_in_r²SCAN_eV": 0.54, "of_which_the_change_from_the_perfect_film_eV": 0.74, "shift_with_the_hole_eV": {"r²SCAN": 0.4, "LAK": 0.41, "HSE06": 0.41}}, {"line": "Ga 2p of atom 63", "is": "the nearest metal to an H on metal", "neighbours": "O at 1.85, 1.86, 1.94 and 2.05 Å; H at 1.80 Å; nearest metal Ga at 2.91 Å", "from_the_defect_Å": 1.6, "in_the_perfect_film": "O at 1.83, 1.84, 1.86 and 1.87 Å; nearest metal Ga at 2.88 Å", "moved_from_there_Å": 0.59, "initial-state_shift_in_r²SCAN_eV": 0.58, "of_which_the_change_from_the_perfect_film_eV": 0.66, "shift_with_the_hole_eV": {"r²SCAN": 0.42, "LAK": 0.43, "HSE06": 0.45}}], "other_atoms_within_4_Å": {"columns": "the atom (and its neighbours), its distance from the defect in Å, its initial-state shift in r²SCAN, and the change in that from the perfect film, in eV", "rows": ["O 145 (InGa2) 1.79 0.25 0.67", "In 11 (4 O and 1 H, was 5 O) 1.84 0.15 0.56", "Ga 50 (4 O, was 5 O) 2.15 0.29 0.26", "O 81 (Ga3) 2.64 0.41 0.46", "O 143 (In2Ga) 2.77 -0.33 0.15", "O 166 (InGa2) 2.94 0.35 -0.09", "O 118 (InGa2) 2.97 0.49 0.33", "O 124 (In2Ga) 3.04 0.26 0.19", "O 85 (In2Ga) 3.32 0.14 0.01", "O 127 (In2Ga2) 3.32 0.47 -0.11", "O 120 (In2Ga) 3.33 0.27 0.28", "O 99 (InGa2) 3.45 0.33 0.03", "In 15 (5 O) 3.53 0.57 0.17", "In 8 (6 O) 3.68 0.26 0.14", "Ga 60 (4 O) 3.70 0.17 0.19", "O 100 (In2Ga) 3.70 -0.20 0.09", "Ga 64 (4 O) 3.75 -0.11 -0.04", "O 157 (InGa2) 3.80 0.30 0.56", "O 115 (In3) 3.82 -0.28 0.02", "In 32 (5 O) 3.84 -0.02 -0.01", "In 13 (5 O) 3.84 -0.10 0.09", "Ga 59 (4 O) 3.90 0.24 0.00"]}, "initial-state_shifts_in_r²SCAN_of_the_cell's_107_O": {"mean_change_from_the_perfect_film_of_the_14_within_4_Å_eV": 0.24, "greatest_eV": {"here": 0.98, "at_the_same_sites_in_the_perfect_film": 0.91}, "number_over_+0.8_eV": {"here": 3, "at_the_same_sites_in_the_perfect_film": 3}}, "rough_addition_to_the_shifts_beside_the_defect_if_it_were_alone,_with_no_background_or_free_carriers,_as_a_point_charge_in_the_film's_calculated_static_permittivity_eV": 0.2, "mean_seconds_for_one_hole_on_16_vCPUs,_with_the_last_two_starting_from_r²SCAN's_orbitals": {"the start in PBEsol": 390, "r²SCAN": 524, "LAK": 790, "HSE06": 3121}, "run_times": ["r²SCAN ground state, with core levels and field gradients, in VASP, 2 runs (180 atoms): 702 to 727 s each on 16 vCPUs (AMD EPYC).", "single points with a core hole in r²SCAN, then LAK, then HSE06, in VASP, 2 runs (180 atoms): 3,322 to 6,335 s each on 16 vCPUs (AMD EPYC, Intel Xeon).", "LAK ground state, with core levels and field gradients, in VASP (180 atoms): 861 s on 16 vCPUs (Intel Xeon).", "HSE06 ground state, with core levels and field gradients, in VASP (180 atoms): 3,153 s on 16 vCPUs (AMD EPYC)."]}